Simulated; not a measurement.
{"fragment": "AlCl3", "formula": "AlCl3", "covered_by": "Cl*, 8 in the cell, or 7.8 a nm²", "face": "IrAl(110)", "about": "Part of a network of reactions for the thermal atomic layer deposition of IrAl on itself. The slab was cut from the crystal at rev-vdW-DF2's lattice (a = 3.006 Å), and is 6.5 Å thick, with its lowest 50% of atoms held and Al and Ir outermost. In rev-vdW-DF2 it had the lowest surface energy, by only 1 to 3%, of 8 endings of 5 low-index faces that aren't polar, each in its smallest cell, at chemical potentials midway between those of the film's equilibria with its two neighbouring solids. In rev-vdW-DF2's tests of this slab with Cl, CO and an adatom, a finer k-mesh than the energies' moved an energy of adsorption by up to 0.04 eV (2.2%), a wider cell (where the site was the same) by 0.02 eV (1.0%), and more held layers by 0.08 eV (4.1%), where the percentages are of those energies' mean size.", "method": "Plane-wave PAW DFT in our DFT code. rev-vdW-DF2 made the structures and vibrations, from starts that learned potentials proposed, and r²SCAN+rVV10, optB88-vdW and RPBE are single points on those structures. optB88-vdW is close kin to rev-vdW-DF2, so their agreement shows little. RPBE has no dispersion, so it binds large fragments too weakly, to the slab and to each other. A star marks what is adsorbed. Energies are electronic, with no zero-point energy unless they say so. PET-MAD ran with D3 dispersion. The slab is Al32Ir32, with its lowest 32 atoms held, in a cell of 1.02 nm² by 27.5 Å, with a dipole correction. Its k-mesh is 2×2 shifted for structures and 3×3 for energies, which are extrapolated from a Gaussian smearing of 0.2 eV. Each energy had a search for lower electronic states. rev-vdW-DF2's also tested for a magnet, and the other methods have spin only where it found one. In a bond or a structure the slab's atoms are marked (s) and the layer's (l), and z is from the slab's highest atom under the layer alone. Atoms count as bonded within 1.22 times the sum of their covalent radii plus 0.1 Å, and hollows of different stacking aren't told apart. Wavenumbers are with the slab held still, so by the reduced mass the stretch of a bond to one of its atoms is too low, by up to about half where that atom is much the lighter. The layer is held still too, so the stretch of a heavy atom's bond to one of its light atoms can be several times too low. The layer's copies are spectators, and whatever the equation names is added to them. Every structure has that same count, which stay whole on the slab but are arranged anew, and its energy is taken against the layer alone, as its own search arranged it, which needn't be the lowest way. What is added can squeeze the spectators into the rest of a small cell, which can cost more than on a wide face at this coverage. Only a metal atom that is added, bare or in a complex, may bond to spectators, and not if one of its ligands is their like. Any other bond to one counts as another species, and so as another step. Whether such a layer would form, or last at a process's temperature, isn't tested here.", "the_layer_alone_in_rev-vdW-DF2": {"copies_by_their_bonds": {"Cl to 2 Al and 1 Ir": 8}}, "known_errors": ["Against 9 binding energies of H, O and small molecules on Ru, Rh and Ir, derived from measurements, the mean absolute error was 0.33 eV (29% of the mean size) in rev-vdW-DF2, 0.49 (43%) in r²SCAN+rVV10, 0.33 (29%) in optB88-vdW and 0.29 (25%) in RPBE. In rev-vdW-DF2, all of them were too strong. RPBE's error is mostly that of NH₃ and two alkanes, which it binds too weakly or not at all. In rev-vdW-DF2, 7 differences between them of over 0.2 eV (0.61 on average) were 25% off, and 100% had the right sign. So rev-vdW-DF2 missed our pass mark (0.2 eV and 25%, with differences under 50% off and 85% right in sign). Trends between faces are barely tested. No measured case had a halogen, a precursor or a large ligand, or was on Mo or a compound.", "In all 26 whole reactions that were checked against tabulated enthalpies (of metal halides, carbonyls and RuO₄), all four methods put the way from the gaseous precursor to the film too far uphill, by a mean 1.6 to 1.9 eV a molecule (47% to 57% of the mean size). Their spread doesn't show this error, and how it's shared among the steps is unknown.", "That check is of clean faces. Among spectators only two values were checked, water's binding among O on Ru and CO's barrier to burning among O on Rh (with 0.44 of a layer, against the measured 0.5), and the mean absolute error was 0.18 eV (20% of the mean size) in rev-vdW-DF2, 0.33 (37%) in r²SCAN+rVV10, 0.18 (21%) in optB88-vdW and 0.27 (30%) in RPBE. These are too few for a pass.", "A lower arrangement may exist. A fragment that is no step's reactant has seldom had such a start.", "Of 161 random states and tops on covered faces, a search twice as long from another seed found one lower by over 0.1 eV for 29 (18%), by 1.12 eV at most, and only a higher one for 25. It found one for 1 of the 2 that had none.", "In 14 random cases with no spin in the narrower cells, VASP's r²SCAN+rVV10 gave the saddles' heights over their two ends within 0.008 eV of this program's on average (1.0% of their mean size), and 0.04 eV at worst."], "search": "The learned potential PET-MAD relaxed 56 starts, and then 32 changes to the lowest. The starts brought the free molecule down onto the layer or into a hole in it, or took its poses from the clean face, so a lower form may lie behind a barrier. Some were set aside, as it bonded to a spectator (30 starts); a spectator rose out of contact with the slab (1 start); it broke up (1 start). Another learned potential relaxed the lowest again. DFT relaxed 5 of the proposed structures.", "reaction": "AlCl3(g) → AlCl3*", "its_energy_eV": {"clean": {"rev-vdW-DF2": -2.08, "r²SCAN+rVV10": -2.29, "optB88-vdW": -2.08, "RPBE": -1.08}}, "in_rev-vdW-DF2": {"bonded": "Al to 1 Ir; Cl to 1 Ir", "bonded_on_the_clean_face": "Al to 1 Al and 1 Ir; Cl to 1 Ir; Cl to 1 Al", "bonds_to_the_slab_Å": {"Al1–Ir(s)": [2.6], "Cl2–Ir(s)": [2.49]}, "own_bonds_Å": {"Al1–Cl2": 2.35, "Al1–Cl3": 2.16, "Al1–Cl4": 2.14}, "bader_charge_e": 0.08, "bader_charges_e": {"Al1": 2.2, "Cl2": -0.61, "Cl3": -0.76, "Cl4": -0.76}, "work_function_eV": {"the_layer_alone": 5.58, "with_it": 6.32}, "wavenumbers_cm-1": "54 66 103 113 133 159 186 209 236 280 443 470", "to_the_nearest_spectators_Å": ["Cl4–Cl(l) 3.03", "Cl2–Cl(l) 3.03", "Cl3–Cl(l) 3.03"], "structure_Å": "Al1 0.00 0.00 2.29; Cl2 -1.20 -2.02 2.12; Cl3 -1.26 0.82 3.84; Cl4 1.76 -0.32 3.46; Ir(s) 0.35 0.44 -0.25; Ir(s) -1.29 -2.06 -0.36; Cl(l) 3.90 -1.84 1.95; Cl(l) -3.56 -0.21 1.59; Cl(l) -2.30 2.87 1.86"}, "doubts": ["Some of these results are doubtful; see the notes after them."], "notes_on_the_results": {"doubts": ["In rev-vdW-DF2 2 of 5 starts of AlCl3* didn't stay as they were. The lowest of those bonded to a spectator, or changed or pushed off one, 1.59 eV below the given state, which may be short-lived.", "On PET-MAD 6 of 56 starts of AlCl3* broke up, so it may split where it reaches the slab, as most of those starts put it in a ready hole in the layer. Its state is only the lowest that stayed whole."]}, "run_times": ["a search for a fragment's layers with the learned potential PET-MAD (80 atoms): 2,032 s on 16 vCPUs (AMD EPYC).", "anneals by molecular dynamics, and relaxations with a learned potential, and not DFT (72 atoms): 93 s on one shared H100.", "relaxations with a learned potential, and not DFT, 2 runs (72 to 76 atoms): 1 to 2 s each on one shared H100.", "rev-vdW-DF2 relaxation of a slab in our DFT code, 9 runs (72 to 76 atoms): 50 to 242 s each on 16 vCPUs (AMD EPYC, Intel Xeon).", "rev-vdW-DF2 single point on a slab in our DFT code, with a search for lower electronic states, 4 runs (72 to 76 atoms): 30 to 220 s each on 16 vCPUs (AMD EPYC, Intel Xeon).", "a search for a fragment's poses with the learned potential PET-MAD (68 atoms): 515 s on 16 vCPUs (AMD EPYC).", "a search for a fragment's poses among spectators with the learned potential PET-MAD (76 atoms): 362 s on 16 vCPUs (Intel Xeon).", "r²SCAN+rVV10 single point on a slab in our DFT code, with a search for lower electronic states, 2 runs (72 to 76 atoms): 179 to 198 s each on 16 vCPUs (Intel Xeon).", "optB88-vdW single point on a slab in our DFT code, with a search for lower electronic states, 2 runs (72 to 76 atoms): 34 to 40 s each on 16 vCPUs (AMD EPYC).", "RPBE single point on a slab in our DFT code, with a search for lower electronic states, 2 runs (72 to 76 atoms): 25 to 29 s each on 16 vCPUs (AMD EPYC).", "rev-vdW-DF2 force constants of an adsorbate by finite differences in our DFT code (76 atoms): 243 s on 16 vCPUs (AMD EPYC)."]}